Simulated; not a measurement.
{"formula": "Mo2As3", "space_group": "C2/m", "property": "orbital make-up of the electronic states", "method": {"name": "r²SCAN, with Löwdin's projections of the states", "program": "our DFT code", "known_error": "In our tests on 61 crystals, our DFT code and VASP agreed within 0.05 eV on a centre and 1 point on a share nine times in ten, but another choice of orbitals often changes a share by 10 to 60% of itself, and typically moves a centre by 0.1 eV, or by 0.3 for an early metal's d and 0.7 for a metal's p."}, "notes": ["Our DFT code projects the states on free atoms' orbitals, made orthogonal by Löwdin's method, and our own script averages over energy, so counts and shares are approximate.", "A shell's centre is the mean energy of the middle 80% of its filled states, over all its element's atoms, and its marks are the means around their 10% and 90% points. Its count includes its share of the bonds, so a formally empty shell has one too.", "Energies are from the Fermi level, and states are counted down to −17 eV. A shell may have gaps between its marks, so its centre is a mean and needn't be a level. Weight in a distant band can pull a mark far out, and the centre too.", "Densities of states are of both spins, and are converged to about 5%, except beside narrow peaks and in dips. Those at the Fermi level are averaged over about 0.1 eV, so beside a steep edge they take in its tail.", "The rest of the states lies in shells that aren't named, such as most elements' outer s, or in no orbital, as between the atoms. Most metals' empty p shells aren't projected on, so their neighbours' counts and shares take in part of that weight."], "values": {"filled_shells": {"Mo 4d": {"electrons_per_atom": 5.4, "centre_eV": -2.7, "lower_mark_eV": -6.8, "upper_mark_eV": -0.7}, "As 4s": {"electrons_per_atom": 1.6, "centre_eV": -11.32, "lower_mark_eV": -13.1, "upper_mark_eV": -7.1}, "As 4p": {"electrons_per_atom": 3.3, "centre_eV": -3.64, "lower_mark_eV": -6.4, "upper_mark_eV": -1.4}}, "states_at_the_fermi_level_per_eV_per_atom": 0.36, "mean_states_per_eV_per_atom_in_ranges_from_the_fermi_level": {"−1.5 to 0 eV": 0.55, "−0.3 to 0 eV": 0.43, "0 to 0.3 eV": 0.34, "0 to 1.5 eV": 0.48}, "shares_at_the_fermi_level_percent": {"Mo 4d": 65, "As 4p": 30, "As 4s": 2, "the rest": 2}, "states_at_the_fermi_level_per_eV_per_atom_of_its_element": {"Mo 4d": 0.58, "As 4s": 0.015, "As 4p": 0.18}}, "structure": {"cell": {"a": 13.417, "b": 3.273, "c": 9.669, "beta": 124.75}, "sites": [["Mo", "4i", 0.1493, 0, 0.3657], ["Mo", "4i", 0.2518, 0, 0.128], ["As", "4i", 0.0868, 0, 0.8152], ["As", "4i", 0.3709, 0, 0.4532], ["As", "4i", 0.3953, 0, 0.8709]], "relaxed_in": "r²SCAN", "starting_structure": "a calculated one from the Materials Project"}, "ground_state": {"method": "r²SCAN", "program": "our DFT code", "energy_above_hull_meV_per_atom": 0, "magnetic_order": "none"}, "notes_on_the_results": {"notes": ["Within 1.5 eV of the Fermi level the density of states, per eV and atom and averaged over about 0.1 eV, is highest (1.05) at −1.35 eV. Within 1.5 eV of the Fermi level it is lowest (0.32) at +0.10 eV."]}, "run_times": {"this_property": ["Our DFT code, r²SCAN single point with density of states (10 atoms, 11×11×11 k-mesh, 21×21×21 k-mesh for the density of states): 3.1 min on 16 vCPUs (AMD EPYC)."]}}